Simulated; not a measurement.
{"reaction": "[Zr(OH)₂(H₂O)₆]²⁺ + C₂H₂O₄ ⇌ [Zr(C₂O₄)(H₂O)₆]²⁺ + 2 H₂O", "what": "Exchange of hydroxide, oxide or water for C₂H₂O₄, to give Zr(IV) with 1 × oxalate, at a net charge of +2", "ligand": {"name": "oxalate", "as_a_neutral_molecule": "C₂H₂O₄", "SMILES_without_its_movable_protons,_and_with_its_donors_numbered": "[O-:1]C(=[O:2])C([O-:3])=[O:4]"}, "about": "An equilibrium in water at 25 °C and infinite dilution, of the sort that decides what wet etches, cleans and polishes dissolve and keep in solution. A complex here has one central atom, and is given in its lowest form found, with whatever number of bound waters that has. Ions and ligands are crossed to fill series, so many of these species would really precipitate, polymerise or react further, or form too slowly to be seen, and none of that is considered.", "series": ["Exchange of hydroxide, oxide or water for C₂H₂O₄, to give M(IV) with 1 × oxalate, at a net charge of +2", "Exchange of hydroxide, oxide or water for L, with a charge of 0, to give Zr(IV) with 1 × L, at a net charge of +2", "Exchange of hydroxide, oxide or water for C₂H₂O₄, to give Zr(IV) with n × oxalate, at a net charge of +2", "Exchange of hydroxide, oxide or water for C₂H₂O₄, to give Zr(IV) with 1 × oxalate, at a net charge of q"], "method": {"solvent": "There are two models of the water, both inside a continuum. The fuller one gives each solute 12 explicit outer waters, beyond any that are bound to its centre. The other has no outer waters. The continuum has no hydrogen bonds, and hydrates small or highly charged ions too weakly, so without outer waters a reaction that neutralises charge is often too favourable by many powers of ten.", "structures": "The learned potential OrbMol-v2, with a cheap continuum and corrections from DFT, searched the number of bound waters, the donors, the protons' places, the shape and the conformation. The lowest forms were then relaxed in B3LYP-D4 by PySCF, in C-PCM water with SMD's radii, with def2-SVP on H to F, def2-TZVP on heavier atoms (less the main groups' f functions), and diffuse functions on N, chalcogens and halogens. They were ranked by their free energy in ωB97M-V, the main method, less 8 kJ/mol for each bound water, which is our estimate of its gain from outer waters. The lowest was given outer waters, as were any close second and any likely form with one or two more bound waters, which may last only among outer ones. The lowest of those was then taken, by that method and the potential's vibrations, or by DFT's own where those were in doubt. It's used in every method. The model with no outer waters uses the form from which that cluster was begun, which needn't be its own lowest. Except under its clusters, a species is described below as it is with no outer waters.", "outer_waters": "The learned potential searched about 250 arrangements of the outer waters on that form, and B3LYP-D4 relaxed the whole of the likeliest cluster in which the solute keeps its protons and ligands. Its vibrations are from one-sided differences of DFT's forces, less the potential's estimate of their anharmonic error. A solute X has the chemical potential of X(H₂O)₁₂, less that of (H₂O)₁₂ at a twelfth of the liquid's concentration. One minimum so stands for the liquid's many arrangements. Bound waters may come off as it relaxes, which leaves more than 12 outer ones, and those further ones are subtracted at water's own chemical potential. The solute's conformation isn't searched again among the waters, so it may keep an inner hydrogen bond that they would really open. A free ligand, or an ion with only water's ligands, usually has the mean of two or three independent searches. Any CCSD(T) value with outer waters is ωB97M-V's, plus what CCSD(T) changes in the reaction without them, in which each proton is for this counted as H₃O⁺ less H₂O. There is none if a species has another form among the waters.", "free_energies": "All methods share the terms for nuclear motion: a rigid rotor with B3LYP-D4's unscaled harmonic vibrations, from differences of its forces, with Grimme's free-rotor entropy for modes under about 100 cm⁻¹. Small imaginary wavenumbers, which waters' nearly free turns often give, count as real. The terms include the spin's multiplicity and the symmetry number, which for a complex and its clusters is that of its donors on the nearest ideal polyhedron, halved if it's chiral and its ligand isn't. A linear complex has the whole molecule's, if that is larger. Other forms, conformers and orbital degeneracy aren't counted. Solutes are at 1 mol/L, and water is the pure liquid.", "stand_ins": "So it searched again, with a closed-shell element standing in for the centre, for the outer waters of [Zr(OH)₂(H₂O)₆]²⁺, and for the outer waters of [Zr(C₂O₄)(H₂O)₆]²⁺. DFT relaxed both results with the real element, and the second was taken if it was clearly lower or a new form.", "energies": "Final energies are single points by PySCF, in the def2-TZVPD basis with density fitting, in SMD's continuum of water at 25 °C, with SMD18's radii for Br and I and at least 2 Å for each metal. Elements past Kr have def2's scalar-relativistic core potentials, and there is no other relativity, no spin–orbit coupling and no counterpoise correction. The second continuum is C-PCM, with 1.2 times the van der Waals radii (1.32 Å for H, and at least 2.4 Å for metals) and no surface tensions. The values in a vacuum are on the same structures. There most ions with two or more negative charges don't bind their last electrons, which only the basis holds in. CCSD(T) is a composite estimate of its basis limit in a vacuum, with ωB97M-V's solvation energy added: Hartree–Fock in quadruple zeta, MP2's correlation extrapolated from triple and quadruple zeta (both by PySCF), and Psi4's DLPNO-CCSD(T) less its local MP2 in triple zeta, with its normal cut-offs, but for a tight one on pairs and looser ones on triples. The bases are jun-cc-pV(n+d)Z for H, B to F and Al to Cl, cc-pwCVnZ for the d block, and aug-cc-pwCVnZ less its highest diffuse shell for the heavier p block, with core potentials from Cu on. The d block's outer cores and the heavier p block's d shells are correlated, and other cores are frozen. On 14 small reactions of ours, the local approximation was 0.014 eV (0.6% of their mean size) from canonical CCSD(T) on average, and at most 0.04 eV (3%), and bound every complex a little too weakly. ", "water": "With outer waters, a water molecule's chemical potential is the step from (H₂O)₁₂ to (H₂O)₁₃, by the means of about 16 searches of each. Without them, it's that of one molecule in the continuum, at 55.34 mol/L.", "properties": "Charges, spins and Wiberg's bond orders are of ωB97M-V's orbitals in SMD, in intrinsic atomic orbitals that are built on the free atoms' Hartree–Fock orbitals. The frontier levels are that calculation's too, where the lowest empty one is often a diffuse state, and the dipole is about the centre of mass.", "tests": "Of 464 species that were searched again with twice the starts, 13 came out over 14 kJ/mol lower with outer waters, which is 2.5 powers of ten in a constant, and 13 as much higher. The largest fall was 25 kJ/mol. Of 925 searches of outer waters on ions that had several, 1 ended over 25 kJ/mol above their middle one, or the lower of two. Such a stray is left out, but wouldn't be noticed in a complex with a ligand, which nearly always has only one. In 189 reactions with no outer waters, ωB97M-V/def2-QZVPPD was 2.9 kJ/mol from the main method on average (4.2% of their free energies' mean size). In 189 reactions with no outer waters, ωB97M-V by Psi4 was 0.9 kJ/mol from the main method on average (1.3% of their free energies' mean size).", "runs": "The runs below include those on rival forms, whose warnings needn't apply to the forms that are used."}, "results": [{"model": "with 12 outer waters", "equation": "[Zr(OH)₂(H₂O)₆]²⁺ + C₂H₂O₄ ⇌ [Zr(C₂O₄)(H₂O)₆]²⁺ + 2 H₂O", "known_error": "We found too few measured constants of this sort to check it. As a rough guide, this is the check of our binding constants. Against 553 binding constants that were measured, or follow from measured constants, ωB97M-V's values with 12 outer waters were 2.5 powers of ten off on average (50% of their mean size), with a mean error of +1.8.", "scatter": "Independent searches of one solute's outer waters scatter by about 6 kJ/mol, which here is a standard deviation of about 1.4 in the value.", "log₁₀ K of exchange": {"ωB97M-V": 8.0, "PBE0-D3(BJ)": 9.6, "r²SCAN-D4": 7.6, "CCSD(T)": 10.3}, "agreement": "The 4 methods agree in sign, and span 2.7, or 34% of ωB97M-V's value. They share the structures and the model of the water, whose errors aren't in that spread."}, {"model": "with no outer waters", "equation": "[Zr(OH)₂(H₂O)₆]²⁺ + C₂H₂O₄ ⇌ [Zr(C₂O₄)(H₂O)₆]²⁺ + 2 H₂O", "known_error": "We found too few measured constants of this sort to check it. As a rough guide, this is the check of our binding constants. Against 553 binding constants that were measured, or follow from measured constants, ωB97M-V's values with no outer waters were 9.3 powers of ten off on average (185% of their mean size), with a mean error of +9.3.", "log₁₀ K of exchange": {"ωB97M-V": 10.6, "PBE0-D3(BJ)": 10.8, "r²SCAN-D4": 9.8, "LC-ωPBE-D3(BJ)": 11.8, "CCSD(T)": 12.9}, "agreement": "The 5 methods agree in sign, and span 3.1, or 29% of ωB97M-V's value. They share the structures and the model of the water, whose errors aren't in that spread.", "in_another_continuum": {"ωB97M-V in C-PCM": 5.6}}], "free_energy's_parts_kJ_per_mol": {"ωB97M-V energy in a vacuum": 133.3, "ωB97M-V SMD solvation": -183.1, "B3LYP-D4 nuclear motion, with spin and symmetry": -10.9, "total with no outer waters": -60.7, "ωB97M-V change to the model with outer waters": 14.9, "total with 12 outer waters": -45.8}, "species": [{"species": "[Zr(OH)₂(H₂O)₆]²⁺", "spin": "singlet", "coordination_number": 8, "shape": "dodecahedral", "bonds_to_the_centre": [{"donor": "OH", "B3LYP-D4_lengths_Å": [1.996, 2.001], "ωB97M-V_bond_orders": [0.89, 0.87]}, {"donor": "H₂O", "B3LYP-D4_lengths_Å": [2.3, 2.323, 2.332, 2.338, 2.381, 2.392], "ωB97M-V_bond_orders": [0.33, 0.32, 0.32, 0.32, 0.28, 0.27]}], "ωB97M-V_charges_e": {"Zr": 1.77, "H₂O, on average": 0.18, "OH, on average": -0.44}, "most_positive_proton": {"on": "O", "ωB97M-V_charge_e": 0.444, "B3LYP-D4_bond_length_Å": 0.972}, "ωB97M-V_levels_eV": {"highest filled": -11.054, "lowest empty": 0.344}, "ωB97M-V_dipole_D": 14.17, "ωB97M-V_SMD_solvation_energy_kJ_per_mol": -979.8, "CCSD_T1_diagnostic": 0.0147, "B3LYP-D4_zero_point_energy_kJ_per_mol": 458.8, "symmetry_number": 1.0, "searched": {"relaxations by the learned potential": 264, "constitutions ranked by DFT": 17, "forms that DFT began to relax": 6}, "other_forms": [{"form": "[Zr(OH)₂(H₂O)₅]²⁺", "spin": "singlet", "shape": "pentagonal bipyramidal", "donors": {"H₂O": 5, "OH": 2}, "free_energy_above_it_with_no_outer_waters_kJ_per_mol": {"ωB97M-V": -6.2, "PBE0-D3(BJ)": -12.3, "r²SCAN-D4": -5.9, "LC-ωPBE-D3(BJ)": -12.0}}, {"form": "[Zr(OH)₂(H₂O)₄]²⁺", "spin": "singlet", "shape": "octahedral", "donors": {"H₂O": 4, "OH": 2}, "free_energy_above_it_with_no_outer_waters_kJ_per_mol": {"ωB97M-V": -8.0, "PBE0-D3(BJ)": -19.2, "r²SCAN-D4": -4.3, "LC-ωPBE-D3(BJ)": -20.5}}], "forms_compared_with_outer_waters": {"about": "Each is from its own search, and as DFT left it. Their free energies are by ωB97M-V and the learned potential's vibrations, and are unsure by about 10 kJ/mol. ", "forms": [{"form": "[Zr(OH)₂(H₂O)₆]²⁺", "spin": "singlet", "shape": "dodecahedral", "donors": {"H₂O": 6, "OH": 2}, "free_energy_kJ_per_mol": 0}, {"form": "[Zr(OH)₂(H₂O)₅]²⁺", "spin": "singlet", "shape": "capped trigonal prismatic", "donors": {"H₂O": 5, "OH": 2}, "free_energy_kJ_per_mol": 5}]}, "its_clusters_with_outer_waters": [{"hydrogen_bonds_given_to_the_outer_waters": 10, "hydrogen_bonds_taken_from_them": 3, "ωB97M-V_charge_on_them_e": 0.53, "B3LYP-D4_bonds_to_the_centre_Å": {"OH": [2.053, 2.084], "H₂O": [2.242, 2.257, 2.299, 2.326, 2.329, 2.366]}, "ωB97M-V_chemical_potential_less_that_with_no_outer_waters_kJ_per_mol": -45.2}, {"hydrogen_bonds_given_to_the_outer_waters": 12, "hydrogen_bonds_taken_from_them": 3, "ωB97M-V_charge_on_them_e": 0.61, "B3LYP-D4_bonds_to_the_centre_Å": {"OH": [2.061, 2.082], "H₂O": [2.25, 2.255, 2.301, 2.322, 2.337, 2.343]}, "ωB97M-V_chemical_potential_less_that_with_no_outer_waters_kJ_per_mol": -49.7}]}, {"species": "C₂H₂O₄", "spin": "singlet", "the_ligands'_movable_protons_are_on": {"carboxyl O": 2}, "most_positive_proton": {"on": "O", "ωB97M-V_charge_e": 0.444, "B3LYP-D4_bond_length_Å": 0.978}, "ωB97M-V_most_negative_donor's_charge_e": -0.55, "ωB97M-V_levels_eV": {"highest filled": -10.83, "lowest empty": 0.26}, "ωB97M-V_dipole_D": 4.28, "ωB97M-V_SMD_solvation_energy_kJ_per_mol": -45.9, "CCSD_T1_diagnostic": 0.0162, "B3LYP-D4_zero_point_energy_kJ_per_mol": 126.8, "symmetry_number": 1, "searched": {"relaxations by the learned potential": 176, "constitutions ranked by DFT": 1, "forms that DFT began to relax": 4}, "its_clusters_with_outer_waters": [{"hydrogen_bonds_given_to_the_outer_waters": 2, "hydrogen_bonds_taken_from_them": 3, "ωB97M-V_charge_on_them_e": 0.19, "ωB97M-V_chemical_potential_less_that_with_no_outer_waters_kJ_per_mol": -1.9}, {"hydrogen_bonds_given_to_the_outer_waters": 2, "hydrogen_bonds_taken_from_them": 2, "ωB97M-V_charge_on_them_e": 0.16, "ωB97M-V_chemical_potential_less_that_with_no_outer_waters_kJ_per_mol": -6.9}, {"hydrogen_bonds_given_to_the_outer_waters": 2, "hydrogen_bonds_taken_from_them": 4, "ωB97M-V_charge_on_them_e": 0.23, "ωB97M-V_chemical_potential_less_that_with_no_outer_waters_kJ_per_mol": -8.8}]}, {"species": "[Zr(C₂O₄)(H₂O)₆]²⁺", "spin": "singlet", "coordination_number": 8, "shape": "dodecahedral", "bonds_to_the_centre": [{"donor": "carboxyl O of C₂O₄", "B3LYP-D4_lengths_Å": [2.107, 2.139], "ωB97M-V_bond_orders": [0.59, 0.55]}, {"donor": "H₂O", "B3LYP-D4_lengths_Å": [2.223, 2.235, 2.263, 2.276, 2.288, 2.294], "ωB97M-V_bond_orders": [0.42, 0.41, 0.38, 0.37, 0.36, 0.35]}], "ωB97M-V_charges_e": {"Zr": 1.85, "C₂O₄": -1.23, "H₂O, on average": 0.23}, "most_positive_proton": {"on": "O", "ωB97M-V_charge_e": 0.452, "B3LYP-D4_bond_length_Å": 0.972}, "ωB97M-V_levels_eV": {"highest filled": -10.387, "lowest empty": 0.025}, "ωB97M-V_dipole_D": 30.81, "ωB97M-V_SMD_solvation_energy_kJ_per_mol": -1147.2, "CCSD_T1_diagnostic": 0.0172, "B3LYP-D4_zero_point_energy_kJ_per_mol": 462.1, "symmetry_number": 1, "searched": {"relaxations by the learned potential": 440, "constitutions ranked by DFT": 48, "forms that DFT began to relax": 11}, "other_forms": [{"form": "[Zr(C₂O₄)(H₂O)₅]²⁺", "spin": "singlet", "shape": "capped trigonal prismatic", "donors": {"carboxyl O of C₂O₄": 2, "H₂O": 5}, "free_energy_above_it_with_no_outer_waters_kJ_per_mol": {"ωB97M-V": 13.4, "PBE0-D3(BJ)": 7.1, "r²SCAN-D4": 14.4, "LC-ωPBE-D3(BJ)": 7.7}}, {"form": "[Zr(C₂O₄)(H₂O)₇]²⁺", "spin": "singlet", "shape": "capped square antiprismatic", "donors": {"carboxyl O of C₂O₄": 2, "H₂O": 7}, "free_energy_above_it_with_no_outer_waters_kJ_per_mol": {"ωB97M-V": 32.0, "PBE0-D3(BJ)": 38.6, "r²SCAN-D4": 30.6, "LC-ωPBE-D3(BJ)": 39.2}}, {"form": "[Zr(C₂HO₄)(OH)(H₂O)₄]²⁺", "spin": "singlet", "shape": "pentagonal bipyramidal", "donors": {"carboxyl O of C₂HO₄": 2, "OH": 1, "H₂O": 4}, "the_ligands'_movable_protons_are_on": {"carboxyl O": 1}, "free_energy_above_it_with_no_outer_waters_kJ_per_mol": {"ωB97M-V": 25.1, "PBE0-D3(BJ)": 20.1, "r²SCAN-D4": 26.2, "LC-ωPBE-D3(BJ)": 21.2}}], "B3LYP-D4_harmonic_wavenumbers_cm⁻¹": "14 44 58 67 82 107 122 137 154 166 170 180 186 191 211 218 227 248 251 264 278 284 294 305 312 316 340 345 347 370 385 404 410 455 462 487 557 592 614 630 645 656 669 705 785 850 912 1252 1377 1541 1580 1583 1586 1595 1600 1726 1752 3718 3722 3725 3725 3727 3730 3796 3797 3797 3805 3806 3816", "B3LYP-D4_atoms_Å": "Zr 0.000 0.000 0.000; O 1.145 -1.576 0.802; C 1.292 -1.744 2.085; O 1.946 -2.622 2.618; C 0.515 -0.672 2.900; O -0.113 0.161 2.130; O 0.524 -0.654 4.120; O -0.590 -1.676 -1.423; O 1.761 -0.245 -1.441; O -0.697 1.038 -1.886; O -2.039 -0.774 0.491; O -1.143 1.918 0.528; O 1.577 1.503 0.443; H -0.974 -2.481 -1.034; H 0.071 -1.974 -2.071; H 2.329 -1.024 -1.316; H 1.658 -0.115 -2.399; H -0.595 1.997 -2.010; H -0.589 0.624 -2.759; H -2.721 -0.894 -0.193; H -2.481 -0.421 1.282; H -1.259 2.036 1.486; H -2.022 2.039 0.128; H 2.227 1.758 -0.232; H 1.447 2.252 1.049", "its_clusters_with_outer_waters": [{"hydrogen_bonds_given_to_the_outer_waters": 11, "hydrogen_bonds_taken_from_them": 3, "ωB97M-V_charge_on_them_e": 0.71, "B3LYP-D4_bonds_to_the_centre_Å": {"carboxyl O of C₂O₄": [2.175, 2.195], "H₂O": [2.21, 2.221, 2.233, 2.238, 2.248, 2.284]}, "ωB97M-V_chemical_potential_less_that_with_no_outer_waters_kJ_per_mol": -56.5}], "the_first_cluster's_B3LYP-D4_atoms_Å": "Zr 0.000 0.000 0.000; O 1.654 -1.201 0.743; C 1.912 -1.315 2.007; O 2.840 -1.946 2.492; C 0.898 -0.543 2.891; O -0.007 0.059 2.194; O 0.988 -0.532 4.111; O -0.164 -1.970 -1.048; O 1.525 0.148 -1.693; O -1.199 0.525 -1.809; O -1.876 -0.984 0.629; O -1.303 1.769 0.477; O 1.413 1.678 0.349; H -1.054 -2.265 -1.373; H 0.528 -2.254 -1.688; H 1.710 -0.660 -2.239; H 1.374 0.884 -2.307; H -1.378 1.479 -1.997; H -1.046 0.065 -2.681; H -2.408 -1.469 -0.050; H -2.499 -0.520 1.265; H -1.379 2.151 1.370; H -1.409 2.486 -0.202; H 2.387 1.434 0.318; H 1.269 2.268 1.150; O -3.720 -1.151 -3.637; H -4.208 -0.341 -3.423; H -2.843 -0.847 -3.962; O -0.722 -3.397 -3.983; H -1.393 -3.579 -3.304; H 0.118 -3.639 -3.562; O 2.034 -2.281 -2.655; H 2.881 -2.301 -2.152; H 2.238 -2.502 -3.576; O 3.920 -1.665 -0.759; H 3.121 -1.648 -0.184; H 4.537 -2.272 -0.322; O -3.472 0.230 2.363; H -4.243 0.641 1.942; H -2.939 0.977 2.707; O 3.987 1.027 0.274; H 4.105 0.149 -0.148; H 4.503 1.642 -0.269; O -1.456 2.081 3.256; H -1.595 2.291 4.192; H -0.916 1.260 3.217; O 1.056 3.248 2.447; H 0.171 3.038 2.813; H 1.010 4.183 2.193; O 1.268 3.604 -1.740; H 1.391 2.918 -1.048; H 1.733 3.264 -2.519; O -1.031 -0.702 -4.150; H -0.809 -1.669 -4.140; H -0.565 -0.315 -4.906; O -2.750 -2.438 -1.471; H -3.189 -3.295 -1.361; H -3.186 -1.987 -2.243; O -1.389 3.205 -1.748; H -1.971 3.910 -2.067; H -0.449 3.504 -1.869"}], "run_times": ["a search by a learned potential (OrbMol-v2, with a cheap continuum), with single points by B3LYP-D4 in C-PCM water in PySCF, 3 runs (3 to 26 atoms): 18 to 331 s each on 8 vCPUs (AMD EPYC).", "relaxation of the likeliest forms by B3LYP-D4 in C-PCM water, in PySCF, 3 runs (20 to 26 atoms): 245 to 623 s each on 8 vCPUs (AMD EPYC, Intel Xeon).", "a search by a learned potential (OrbMol-v2, with a cheap continuum), with single points and forces by B3LYP-D4 in C-PCM water in PySCF (26 atoms): 395 s on 8 vCPUs (AMD EPYC).", "relaxation of the likeliest forms by B3LYP-D4 in C-PCM water, in PySCF, 2 runs (3 to 8 atoms): 17 to 76 s each on 4 vCPUs (AMD EPYC).", "vibrations by B3LYP-D4 in C-PCM water, in PySCF, 2 runs (3 to 8 atoms): 5 to 92 s each on 4 vCPUs (AMD EPYC).", "def2-TZVPD single points in PySCF, in four functionals in SMD water, and in ωB97M-V also in C-PCM and a vacuum, 12 runs (3 to 23 atoms): 11 to 1,078 s each on 4 vCPUs (AMD EPYC, Intel Xeon).", "vibrations by B3LYP-D4 in C-PCM water, in PySCF, 8 runs (17 to 28 atoms): 236 to 1,676 s each on 16 vCPUs (AMD EPYC, Intel Xeon).", "a search of outer waters by a learned potential (OrbMol-v2, with a cheap continuum), 8 runs (44 to 61 atoms): 570 to 1,595 s each on 32 vCPUs (AMD EPYC, Intel Xeon).", "relaxation with outer waters by B3LYP-D4 in C-PCM water, in PySCF, 11 runs (44 to 59 atoms): 292 to 1,920 s each on 16 vCPUs (AMD EPYC, Intel Xeon).", "a search of outer waters by a learned potential (OrbMol-v2, with a cheap continuum), with a closed-shell stand-in for the centre, 5 runs (56 to 61 atoms): 1,024 to 1,831 s each on 32 vCPUs (AMD EPYC, Intel Xeon).", "def2-TZVPD single points in PySCF, in three functionals in SMD water, 3 runs (59 to 61 atoms): 894 to 956 s each on 32 vCPUs (AMD EPYC, Intel Xeon).", "def2-TZVPD single points in PySCF, in three functionals in SMD water, 5 runs (44 to 56 atoms): 649 to 1,164 s each on 16 vCPUs (AMD EPYC, Intel Xeon).", "vibrations with outer waters by B3LYP-D4 in C-PCM water, in PySCF, 12 runs (44 to 61 atoms): 1,257 to 6,325 s each on 32 vCPUs (AMD EPYC, Intel Xeon).", "a search by a learned potential (OrbMol-v2, with a cheap continuum), with single points and forces by B3LYP-D4 in C-PCM water in PySCF, 2 runs (28 to 31 atoms): 566 to 893 s each on 16 vCPUs (AMD EPYC).", "relaxation of the likeliest forms by B3LYP-D4 in C-PCM water, in PySCF (28 atoms): 1,255 s on 16 vCPUs (Intel Xeon).", "def2-TZVPD single points in PySCF, in four functionals in SMD water, and in ωB97M-V also in C-PCM and a vacuum, 4 runs (25 to 28 atoms): 520 to 1,595 s each on 8 vCPUs (AMD EPYC, Intel Xeon).", "relaxation with outer waters by B3LYP-D4 in C-PCM water, in PySCF, 2 runs (61 atoms): 1,034 to 1,785 s each on 32 vCPUs (AMD EPYC)."]}